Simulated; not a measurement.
{"formula": "SrMgUO5", "space_group": "C2/c", "property": "refractive index and optical absorption", "method": {"name": "r²SCAN with spin–orbit coupling, by independent particles, with the shift that would give HSE06's gap without the coupling, and without excitons, local fields or phonons", "program": "dft", "known_error": "In our tests it missed 15 measured gaps of compounds of Tl, Pb or Bi by 0.4 eV on average, mostly too low, and eight refractive indices were 4% too high."}, "notes": ["Each transition is smeared by 0.1 eV, which limits how well an onset is placed.", "The remaining notes are on the crystal's structure and ground state.", "Where empty 5f levels set the gap, that in r²SCAN can be far narrower than a hybrid functional's, and we haven't tested it against measurement.", "With spin–orbit coupling a gap in r²SCAN is usually too narrow, so it needn't be nearer the real one than the gap without."], "caution": "Some of these results are doubtful; see the notes after them.", "structure": {"cell": {"a": 7.145, "b": 9.673, "c": 7.989, "beta": 115.26}, "sites": [["Sr", "4e", 0, 0.3306, 0.25], ["Mg", "4e", 0, 0.6873, 0.25], ["U", "4a", 0, 0, 0], ["O", "4e", 0, 0.0768, 0.25], ["O", "8f", 0.0989, 0.1984, 0.6019], ["O", "8f", 0.1985, 0.4492, 0.9097]], "relaxed_in": "r²SCAN", "starting_structure": "a calculated one from the Alexandria database"}, "values": {"refractive_index_at_long_wavelengths": 1.87, "electronic_permittivity": 3.5, "refractive_index_at_589_nm": 1.91, "refractive_index_at_589_nm_by_polarisation": {"at 9° from c": 1.89, "along b": 1.91, "nearly perpendicular to the bc plane": 1.93}, "birefringence_at_long_wavelengths": 0.041, "birefringence_at_589_nm": 0.035, "abbe_number": 30, "onset_of_direct_absorption_at_1_per_μm_eV": 3.93, "onset_above_band_gap_eV": 0.19, "onset_of_direct_absorption_at_10_per_μm_eV": 4.93, "direct_absorption_at_589_nm_per_μm": 0, "efficiency_of_an_ideal_solar_cell_0.5_μm_thick_by_direct_absorption_percent": 0.1}, "ground_state": {"method": "r²SCAN", "program": "dft", "energy_above_hull_meV_per_atom": 79, "magnetic_order": "none"}, "notes_on_the_results": {"notes": ["Every transition is moved up by 1.69 eV, which without the coupling would make the least direct gap 4.05 eV, as in HSE06. The coupling narrows r²SCAN's least direct gap by 0.30 eV, to 2.06 eV, which the shift makes 3.75 eV. It narrows r²SCAN's band gap by 0.30 eV, and the same change turns the 4.04 eV in HSE06 into 3.74 eV.", "The polarisations' onsets lie close together: their spread, from where one reaches 1 per μm to where all do, is 0.04 eV.", "Up to 11 eV, the mean ε₂, smoothed by 0.1 eV, has peaks of 2.4 at 5.8 eV and 4.4 at 8.5 eV.", "Without the coupling, by the same functional and shift, absorption would reach 1 per μm at 4.47 eV, which is 0.43 eV above its band gap of 4.04 eV; the spread between polarisations would be 0.41 eV; the index at 589 nm would be 1.92; the Abbe number would be 30.5; a film's efficiency would be 0.0%.", "With an empty 5f shell, the real absorption can begin far under HSE06's gap. UO₃'s begins about 1 eV under it (Wei et al., Chem. Sci. 16, 6744, 2025), and uranyl salts absorb from 2.5 eV (Skrodzki et al., Sci. Rep. 8, 11629, 2018), though our HSE06 gives UO₂F₂ a gap of 5.0 eV. r²SCAN misplaces the f levels of uranium, so the transitions from or to them are unreliable."]}, "run_times": {"this_property": ["r²SCAN single point (16 atoms, 45 k-points): 13 s on 4 vCPUs (Intel Xeon).", "HSE06 single point with band energies (16 atoms, 45 k-points, bands at 6 k-points): 2.9 min on 16 vCPUs (Intel Xeon).", "r²SCAN+SOC single point with band energies (16 atoms, 45 k-points, with a search for the band edges over many further k-points): 18 s on 16 vCPUs (Intel Xeon).", "r²SCAN+SOC single point with independent-particle optics (16 atoms, 48 k-points, 1,296-point k-mesh for the optics, 172 empty bands): 34 min on 32 vCPUs (Intel Xeon).", "r²SCAN single point with independent-particle optics (16 atoms, 48 k-points, 1,296-point k-mesh for the optics, 150 bands): 57 s on 16 vCPUs (Intel Xeon).", "r²SCAN single point with independent-particle optics (16 atoms, 84 k-points, 150 bands, k·p interpolation between the k-points): 2.5 min on 4 vCPUs (Intel Xeon).", "Together these used 19 vCPU-hours."]}}